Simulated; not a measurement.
{"formula": "Rb", "space_group": "Im-3m", "property": "the elastic constants, and the bulk, shear and Young's moduli", "method": {"name": "small strains, starting from the crystal as relaxed in vdW-DF-cx", "program": "VASP 6.6.1", "run_in": "vdW-DF-cx", "as_run": ["VASP strained the relaxed crystal, in vdW-DF-cx."], "in_general": "The cell is strained slightly along each independent direction, its atoms are relaxed, and the elastic constants are read from the stresses, in the ground state's own method and magnetic order. The moduli are Hill's means for a dense polycrystal at 0 K. They say how a perfect crystal gives at first, and nothing of when it yields or breaks. Our DFT code, VASP or ABINIT gives the forces and stresses, and our own scripts fit the constants to them. Outside our DFT code they also relax the atoms, and they correct VASP's stress for its cutoff."}, "notes": ["VASP strained the relaxed crystal, in vdW-DF-cx."], "caution": "Some of these results are doubtful; see the notes after them.", "structure": {"cell": {"a": 5.624}, "sites": [["Rb", "2a", 0, 0, 0]], "relaxed_in": "vdW-DF-cx", "starting_structure": "a measured one from the Crystallography Open Database"}, "values": {"bulk_modulus_in_GPa": 2.6, "shear_modulus_in_GPa": 1.0, "Young's_modulus_in_GPa": 2.6}, "notes_on_the_results": {"notes": ["Elastic constants in GPa (atoms relaxed under strains of about 2%): C₁₁ = 3.0, C₁₂ = 2.5, C₄₄ = 2.1.", "A polycrystal, by Hill's mean: bulk modulus 2.6 GPa, shear modulus 1.0 GPa, Young's modulus 2.6 GPa, Poisson's ratio 0.34. The crystal is so anisotropic that the mean is only a rough guide, since Reuss's and Voigt's bounds put the shear modulus between 0.6 and 1.3 GPa."]}, "run_times": {"this_calculation": ["The learned potential PET-OMat, finite-difference Hessian to precondition DFT's relaxation, 2 runs (1 atom): 1 s each on 4 vCPUs (Intel Xeon).", "VASP, vdW-DF-cx relaxation in a fixed cell for the elastic constants, 2 runs (1 atom, 17×17×17 k-mesh, 1 step): 4.4 to 4.7 min each on 4 vCPUs (Intel Xeon).", "Together these used 36 vCPU-minutes."]}}